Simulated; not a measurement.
{"property": "core-level binding energies and their shifts (XPS)", "surface": "amorphous Al₂O₃ with 7.2 OH per nm²", "species": "SiMe2Cl2 (dichlorodimethylsilane), after a reaction on the surface. It is split into C2H6ClSi (bonded to the surface's O) and Cl (with no bond to the surface). Within the adsorbate 1 Si–Cl bond opened.", "structure_from": "r²SCAN+rVV10 in our DFT code relaxed it, after a search with a learned potential. That search was for the whole adsorbate and met this product on the way, so other products may lie lower, and the barrier to it wasn't calculated. In that functional it lies at -1.46 eV from the clean slab and the free adsorbate.", "series": ["Core levels of the products of the adsorption of the methylchlorosilanes on amorphous Al₂O₃ with 7.2 OH per nm², changing the number of Cl", "Core levels of the products of the adsorption of SiMe2Cl2 on hydroxylated amorphous oxides, changing the oxide"], "slab": "The slab was cut from a glass that the learned potential PET-MAD-S 1.6 quenched from the melt, and that r²SCAN+rVV10 relaxed to zero stress. Its lower part is held, and carries three split water molecules. That potential placed the water, and annealed the slab, and r²SCAN+rVV10 then chose among several forms. Here its cell has 36 Al, 61 O, 20 H, Si, 2 C and 2 Cl in all, on 1.11 nm², which makes 0.90 of the added species per nm². This is one patch of 1.1 nm² of one glass, whose sites differ from each other and from other patches'. The clean face is metastable, as a rearranged form of a slab of 111 atoms lies about 1.0 eV lower in r²SCAN+rVV10.", "definition": "A binding energy is the energy that takes one electron out of that atom's core shell, with the other electrons relaxed and the nuclei held, as in the main line of an X-ray photoelectron spectrum (XPS). It counts from the clean face's vacuum level, with the substrate's own lines held where they are on the clean face, as spectra are aligned in practice. A measured spectrum counts from the sample's Fermi level, and so lies several eV lower, so it's the distances between the lines here, the substrate's included, that compare with one. A shift is this line less the other, so that a positive one is a higher binding energy. Its initial-state part is the change in the depth of the shell's Kohn–Sham level without a hole, and its final-state part is the rest, which is negative where the hole is better screened. Satellites, multiplets and vibrations are left out.", "method": "Plane-wave PAW DFT in VASP 6.6.1, in r²SCAN, HSE06 and PBEsol, all on that one structure, with a cutoff of 450 eV, real-space projectors, Gaussian smearing of 0.05 eV, the Γ point, and the Coulomb kernel cut off across the vacuum. The PAW files are Al_GW, O, H, Si_GW, C and Cl_GW. Each energy is the difference of two self-consistent total energies, with and without the hole (ΔSCF). The hole is spherical and has no spin, and the rest of the core is frozen. The runs have no spin. The electron leaves the slab. Our own classical correction turns the thin slab, with a hole in every cell, into a thick solid with one hole. It treats the hole as a charge in a layered dielectric (after Komsa and Pasquarello, Phys. Rev. Lett. 110, 095505, 2013), whose permittivity is the slab's own answer to a field in r²SCAN. With a hole the bands' fillings are held, with few or no empty bands, so VASP's warnings of too few bands and of their order are expected. The energy is minimised until a step gains under 3 meV, or for at most 16 steps (twice, if those still gain over 30), in PBEsol from the ground state's orbitals, and then in each other functional from the last one's. That aims at the state which grows out of the ground state, though where the hole pulls an empty level down, electrons can drift into it. Charges are Bader's, from critic2, and count the hole's own. They're only a rough guide to a shift, since a hole makes its atom's basin swell, and the border between two atoms of one element moves easily. So a species' gain of Bader electrons overstates what the hole draws from the slab, most of all where its atom is bonded to the surface. A bond here is a distance within about 0.4 Å of the sum of two covalent radii. For H that is 0.3 Å, so a line's fragment may be named without an H that bridges to the surface.", "scale": "The calculation gives only differences, so each functional is made to match one measured line of each element, which no shift depends on: Si 2p3/2 at 107.1 eV in SiH4 gas (our estimate from the 107.3 eV that Ozaki et al., 2016 give for Si 2p, which we take for the doublet's centre); Cl 2p3/2 at 207.39 eV in HCl gas (as given by Beach, 1985); C 1s at 290.84 eV in CH4 gas (as given by Wang and Chong, 2025); O 1s at 539.9 eV in H2O gas (as given by Ozaki et al., 2016); Al 2p3/2 at 72.7 eV from the Fermi level in aluminium (as given by Preobrajenski et al., 2021), with HSE06 made to match r²SCAN on AlCl3 gas instead. ", "known_errors": "Our lab check was on OH, water and small molecules on oxides, half of them on TiO₂. r²SCAN missed 14 measured shifts between two lines of one element in one sample by 0.30 eV on average, or 11% of their mean size (HSE06 by 0.31 eV and PBEsol by 0.29 eV), and by 1.1 at most, and had the right sign in 14 of the 14 of 0.2 eV or more. It missed 4 distances between lines of unlike elements by 0.34 eV on average, or 0.16% (HSE06 by 0.26 eV and PBEsol by 0.53 eV), and by 0.5 at most. That met our own marks. It had no case like this one, with such a species on this sort of substrate, so these values' errors may be larger. The scale of Al is set in a metallic crystal, and carries over to other materials less well. On such scales r²SCAN's binding energies of gases were off from measurements by -0.1 to +0.1 eV for Sn, -1.2 to -0.3 eV for Ti, -1.1 to -0.3 eV for Cr, +0.3 to +0.4 eV for Fe and +0.2 to +0.9 eV for Co (at most 0.3%), and no other element was tested. A distance between such a line and another element's has that error too, and shifts between like compounds should be surer. On the molecules by which we chose the PAW files, r²SCAN's shifts differed on average from those of all-electron PySCF, whose whole core relaxes, by 0.18 eV for Si (7%; 6 molecules; 0.11 eV in the final-state part alone), 0.09 eV for Cl (3%; 7 molecules; 0.03 eV in the final-state part alone), 0.05 eV for C (1%; 10 molecules; 0.03 eV in the final-state part alone), 0.03 eV for O (2%; 8 molecules; 0.05 eV in the final-state part alone) and 0.15 eV for Al (6%; 6 molecules; 0.09 eV in the final-state part alone). In tests on a few insulators and semiconductors, a line moved by 0.03 eV on average and 0.16 at most with the holes twice as far apart, at the same coverage (21 holes, in PBEsol); by 0.03 eV on average and 0.10 at most with a thicker slab (9 holes, in PBEsol); by 0.01 eV on average and 0.08 at most with a finer k-mesh (15 holes, in PBEsol); by 0.03 eV on average and 0.13 at most with a cutoff of 600 eV and exact projectors (9 holes, in r²SCAN). Between our thin slabs of one compound, the distance of the substrate's own lines from each other varies by up to about 0.4 eV (0.7 in SrTiO₃). No shift of a surface species from a free molecule was checked against measurements, and such a one also has the error of the face's vacuum level. The lines are for this coverage, and include the field of the species in the other cells. In three PBEsol tests outside metals, a quarter of the coverage moved a line by 0.14 to 0.37 eV, or 14 to 27% of the species' change to the vacuum level. A line also depends on its structure: bonds 0.02 Å shorter moved one molecule's Hf 4f by 0.22 eV.", "substrate": {"about": "Its own lines are of a hole on one atom near the clean slab's middle, which is only 5 Å under its outermost atoms, moved by their initial-state shifts to the mean of that element's atoms there.", "binding_energy_eV": {"Al 2p3/2": {"r²SCAN": 79.2, "HSE06": 79.16, "PBEsol": 78.93}, "O 1s": {"r²SCAN": 536.03, "HSE06": 535.99, "PBEsol": 536.04}}, "standard_deviation_of_those_atoms'_levels_in_r²SCAN_eV": {"Al": 0.38, "O": 0.44}, "electronic_permittivity_in_the_slab's_middle_in_r²SCAN": 2.8, "change_of_the_vacuum_level_from_the_clean_face's_in_r²SCAN_eV": 0.48}, "lines": [{"line": "Si 2p3/2", "atom": "Si1", "which_is": "Si in C2H6ClSi, bonded to 2 C and Cl, and to O of the surface", "atoms_like_it_with_itself": 1, "bond_lengths_ang": {"C": [1.84, 1.85], "Cl": [2.06], "surface O": [1.7]}, "height_over_the_clean_face's_outermost_heavy_atom_ang": 0.7, "binding_energy_eV": {"r²SCAN": 107.21, "HSE06": 107.26, "PBEsol": 107.05}, "shifts": [{"from": "free SiMe2Cl2's Si bonded to 2 C and 2 Cl", "eV": {"r²SCAN": -0.85, "HSE06": -0.85, "PBEsol": -0.93}, "initial-state_part_in_r²SCAN_eV": -0.2, "final-state_part_in_r²SCAN_eV": -0.65}], "in_r²SCAN": {"bader_charge_without_and_with_the_hole_e": [2.9, 2.25], "species'_gain_of_bader_electrons_with_the_hole": 0.2, "correction_for_the_hole's_images_already_included_eV": 3.12}}, {"line": "Cl 2p3/2", "atom": "Cl2", "which_is": "Cl in C2H6ClSi, bonded to Si", "atoms_like_it_with_itself": 1, "bond_lengths_ang": {"Si": [2.06]}, "height_over_the_clean_face's_outermost_heavy_atom_ang": 2.4, "binding_energy_eV": {"r²SCAN": 204.94, "HSE06": 204.93, "PBEsol": 204.88}, "shifts": [{"from": "free SiMe2Cl2's Cl bonded to Si", "eV": {"r²SCAN": -0.88, "HSE06": -0.87, "PBEsol": -0.93}, "initial-state_part_in_r²SCAN_eV": -0.21, "final-state_part_in_r²SCAN_eV": -0.67}], "in_r²SCAN": {"bader_charge_without_and_with_the_hole_e": [-0.77, 0.04], "species'_gain_of_bader_electrons_with_the_hole": 0.09, "correction_for_the_hole's_images_already_included_eV": 3.28}}, {"line": "C 1s", "atom": "C3", "which_is": "C in C2H6ClSi, bonded to 3 H and Si", "atoms_like_it_with_itself": 2, "bond_lengths_ang": {"H": [1.09, 1.09, 1.09], "Si": [1.84]}, "height_over_the_clean_face's_outermost_heavy_atom_ang": 0.5, "binding_energy_eV": {"r²SCAN": 289.16, "HSE06": 289.2, "PBEsol": 289.14}, "shifts": [{"from": "free SiMe2Cl2's C bonded to 3 H and Si", "eV": {"r²SCAN": -1.36, "HSE06": -1.36, "PBEsol": -1.43}, "initial-state_part_in_r²SCAN_eV": -0.5, "final-state_part_in_r²SCAN_eV": -0.86}], "in_r²SCAN": {"bader_charge_without_and_with_the_hole_e": [-0.83, -1.42], "species'_gain_of_bader_electrons_with_the_hole": 0.08, "range_of_the_like_atoms'_initial-state_shifts_from_this_one_eV": [0.0, 0.32], "correction_for_the_hole's_images_already_included_eV": 3.08}}, {"line": "Cl 2p3/2", "atom": "Cl4", "which_is": "Cl (which has no bond to the surface)", "atoms_like_it_with_itself": 1, "hydrogen_bonds": ["accepted from O, 2.34 Å from the H", "accepted from O, 2.08 Å from the H", "accepted from O, 2.43 Å from the H", "accepted from O, 1.97 Å from the H"], "height_over_the_clean_face's_outermost_heavy_atom_ang": -0.3, "binding_energy_eV": {"r²SCAN": 203.04, "HSE06": 202.97, "PBEsol": 203.1}, "shifts": [{"from": "free SiMe2Cl2's Cl bonded to Si", "eV": {"r²SCAN": -2.78, "HSE06": -2.84, "PBEsol": -2.71}, "initial-state_part_in_r²SCAN_eV": -1.55, "final-state_part_in_r²SCAN_eV": -1.23}], "in_r²SCAN": {"bader_charge_without_and_with_the_hole_e": [-0.75, 0.03], "species'_gain_of_bader_electrons_with_the_hole": 0.18, "correction_for_the_hole's_images_already_included_eV": 2.92}}, {"line": "O 1s", "atom": "O5", "which_is": "surface O bonded to H and Al, and to Si of the species", "atoms_like_it_with_itself": 1, "bond_lengths_ang": {"H": [1.01], "Al": [1.95], "species Si": [1.7]}, "hydrogen_bonds": ["donated to Cl, 1.97 Å from the H"], "height_over_the_clean_face's_outermost_heavy_atom_ang": -0.5, "binding_energy_eV": {"r²SCAN": 538.1, "HSE06": 538.08, "PBEsol": 538.01}, "shifts": [{"from": "the substrate's own line", "eV": {"r²SCAN": 2.07, "HSE06": 2.09, "PBEsol": 1.97}, "initial-state_part_in_r²SCAN_eV": 1.65, "final-state_part_in_r²SCAN_eV": 0.42}], "in_r²SCAN": {"bader_charge_without_and_with_the_hole_e": [-1.54, -0.93], "correction_for_the_hole's_images_already_included_eV": 2.97}}], "agreement_of_the_functionals": {"shifts_whose_sign_they_agree_on": 5, "shifts_whose_sign_they_disagree_on": 0, "their_mean_span": "0.09 eV, or 6% of the shifts' mean size"}, "clean_face's_top_atoms'_binding_energies_in_r²SCAN_eV": ["O bonded to H and 2 Al, 1.3 Å deep: 537.32", "O bonded to H and 2 Al, 2.4 Å deep: 537.54", "O bonded to H and Al, 0.0 Å deep: 536.31", "O bonded to H and Al, 0.5 Å deep: 537.19", "O bonded to H and 3 Al, 2.9 Å deep: 537.35", "O bonded to 3 Al, 2.8 Å deep: 535.97", "O bonded to 3 Al, 2.8 Å deep: 536.76", "O bonded to 2 Al, 2.5 Å deep: 535.84"], "structure": {"about": "In Å, with z along the outward normal. The atoms with lines are numbered, and the rest of the species and the slab's nearest atoms follow.", "cell_ang": [[10.363, 0.0, 0.0], [-0.074, 10.699, 0.0], [0.0, 0.0, 24.0]], "atoms": ["Si1 0.00 0.00 0.00", "Cl2 -0.21 1.03 1.77", "C3 -1.35 -1.25 -0.14", "Cl4 -1.71 3.68 -0.99", "O5 -0.16 1.24 -1.14", "C 1.71 -0.69 -0.08", "H 1.97 -1.12 0.89", "H 1.78 -1.49 -0.82", "H 2.44 0.09 -0.31", "H -1.13 -2.02 -0.88", "H -2.31 -0.80 -0.39", "H -1.46 -1.77 0.81", "H -0.61 2.06 -0.79", "Al -0.46 1.28 -3.07", "H -0.08 3.46 -2.27", "H -2.55 1.84 -2.17", "H -3.02 5.65 -0.42", "O 2.77 -2.32 -3.05", "O 0.22 -0.44 -3.08", "O 0.38 2.98 -3.00", "O -0.62 -3.27 -3.14", "O -2.29 1.08 -2.73", "Al -1.00 -1.68 -3.65", "Al 1.86 -0.89 -3.65", "O 3.21 0.13 -3.16", "H -4.49 2.66 -0.58", "O 5.57 -0.26 -2.01", "O -2.71 -1.46 -3.41", "H -2.04 -3.78 -3.25", "H 5.28 0.58 -1.61", "Al 4.37 -1.39 -2.87", "O -3.64 6.33 -0.66", "O -4.35 4.63 -3.05", "Al -3.68 0.05 -3.47", "O -2.40 3.19 -4.42"]}, "run_times": ["the ground state of a slab in VASP, in PBEsol and then r²SCAN and then HSE06, with its answer to a field (122 atoms): 977 s on 16 vCPUs (AMD EPYC).", "a core hole of a slab in VASP, in PBEsol and then r²SCAN and then HSE06, 5 runs (122 atoms): 373 to 641 s each on 16 vCPUs (AMD EPYC)."]}